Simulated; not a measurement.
{"formula": "La2CoB10", "space_group": "Pbam", "property": "orbital make-up of the electronic states", "method": {"name": "r²SCAN, with Löwdin's projections of the states", "program": "our DFT code", "known_error": "In our tests on 61 crystals, our DFT code and VASP agreed within 0.05 eV on a centre and 1 point on a share nine times in ten, but another choice of orbitals often changes a share by 10 to 60% of itself, and typically moves a centre by 0.1 eV, or by 0.3 for an early metal's d and 0.7 for a metal's p."}, "notes": ["Our DFT code projects the states on free atoms' orbitals, made orthogonal by Löwdin's method, and our own script averages over energy, so counts and shares are approximate.", "A shell's centre is the mean energy of the middle 80% of its filled states, over all its element's atoms, and its marks are the means around their 10% and 90% points. Its count includes its share of the bonds, so a formally empty shell has one too.", "Energies are from the Fermi level, and states are counted down to −12 eV, or −17 for La 5d and B 2p. A shell may have gaps between its marks, so its centre is a mean and needn't be a level. Weight in a distant band can pull a mark far out, and the centre too.", "Densities of states are of both spins, and are converged to about 5%, except beside narrow peaks and in dips. Those at the Fermi level are averaged over about 0.1 eV, so beside a steep edge they take in its tail.", "The rest of the states lies in shells that aren't named, such as most elements' outer s, or in no orbital, as between the atoms. Most metals' empty p shells aren't projected on, so their neighbours' counts and shares take in part of that weight.", "The d shell of La is wide enough to take in part of the neighbours' states, so its weight in the filled states and at the Fermi level can be too high.", "The f shell of La is empty in the free atom, so its count is mixed in from other states, and its weight in the filled states and at the Fermi level depends much on the projection."], "values": {"filled_shells": {"La 5d": {"electrons_per_atom": 1.8, "centre_eV": -4.25, "lower_mark_eV": -9.6, "upper_mark_eV": -0.8}, "La 4f": {"electrons_per_atom": 0.2, "centre_eV": -2.53, "lower_mark_eV": -6.3, "upper_mark_eV": -0.5}, "Co 3d": {"electrons_per_atom": 7.7, "centre_eV": -2.25, "lower_mark_eV": -4.4, "upper_mark_eV": -1.0}, "B 2p": {"electrons_per_atom": 2.4, "centre_eV": -4.8, "lower_mark_eV": -10.8, "upper_mark_eV": -1.7}}, "states_at_the_fermi_level_per_eV_per_atom": 0.21, "mean_states_per_eV_per_atom_in_ranges_from_the_fermi_level": {"−1.5 to 0 eV": 0.22, "−0.3 to 0 eV": 0.16, "0 to 0.3 eV": 0.25, "0 to 1.5 eV": 0.22}, "shares_at_the_fermi_level_percent": {"B 2p": 36, "La 5d": 28, "Co 3d": 26, "La 4f": 6, "the rest": 4}, "states_at_the_fermi_level_per_eV_per_atom_of_its_element": {"La 5d": 0.38, "La 4f": 0.084, "Co 3d": 0.7, "B 2p": 0.097}}, "structure": {"cell": {"a": 5.671, "b": 11.288, "c": 4.225}, "sites": [["La", "4g", 0.2002, 0.3659, 0], ["Co", "2b", 0, 0, 0.5], ["B", "4h", 0.035, 0.1867, 0.5], ["B", "4h", 0.1288, 0.541, 0.5], ["B", "4h", 0.157, 0.6969, 0.5], ["B", "8i", 0.1996, 0.1121, 0.2029]], "relaxed_in": "r²SCAN", "starting_structure": "a calculated one from the Alexandria database"}, "ground_state": {"method": "r²SCAN", "program": "our DFT code", "energy_above_hull_meV_per_atom": 0, "magnetic_order": "none"}, "notes_on_the_results": {"notes": ["Within 1.5 eV of the Fermi level the density of states, per eV and atom and averaged over about 0.1 eV, is highest (0.67) at the lower end of that range. Within 1.5 eV of the Fermi level it is lowest (0.11) at −0.65 eV."]}, "run_times": {"this_property": ["Our DFT code, r²SCAN single point with density of states (26 atoms, 216 k-points, 1,152-point k-mesh for the density of states): 56 s on 16 vCPUs (AMD EPYC)."]}}